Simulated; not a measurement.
{"formula": "Ta3Nb4Mo2", "space_group": "C2/m", "property": "electric field gradients and quadrupole couplings", "method": {"name": "r²SCAN", "program": "dft", "known_error": "In our tests on 74 crystals, 83 quadrupole couplings of various elements lay typically 10% from the measured ones, and within 25% four times in five, though small ones can be far off."}, "notes": ["The gradients are for atoms at rest. Vzz is the tensor's principal value of largest size. A coupling is the size of eQVzz/h, for the isotope's tabulated quadrupole moment Q (Stone, IAEA, INDC(NDS)-0833, 2021). A site's number counts its element's sites in the structure's order.", "Spin–orbit coupling is left out, which can move the gradients at and beside Ta. In our tests it moved some heavy elements' by next to nothing, and Bi's in Bi₂Se₃ by over half."], "caution": "Some of these results are doubtful; see the notes after them.", "values": {"sites": {"Ta1": {"Vzz_1e21_V_per_m2": 7.93, "asymmetry": 0.76, "isotope": "181Ta", "quadrupole_coupling_size_MHz": 608, "highest_NQR_line_MHz": 122}, "Ta2": {"Vzz_1e21_V_per_m2": 3.97, "asymmetry": 0.14, "isotope": "181Ta", "quadrupole_coupling_size_MHz": 305, "highest_NQR_line_MHz": 65.1}, "Nb1": {"Vzz_1e21_V_per_m2": -1.35, "asymmetry": 0.32, "Vzz_axis": "at 38° to its shortest bond (to Mo)", "isotope": "93Nb", "quadrupole_coupling_size_MHz": 10.4, "highest_NQR_line_MHz": 1.73}, "Nb2": {"Vzz_1e21_V_per_m2": 1.26, "asymmetry": 0.32, "Vzz_axis": "at 36° to its shortest bond (to Nb)", "isotope": "93Nb", "quadrupole_coupling_size_MHz": 9.75, "highest_NQR_line_MHz": 1.61}, "Mo": {"Vzz_1e21_V_per_m2": -2.2, "asymmetry": 0.31, "isotope": "95Mo", "quadrupole_coupling_size_MHz": 1.17, "highest_NQR_line_MHz": 0.345}}}, "structure": {"cell": {"a": 13.929, "b": 3.244, "c": 7.308, "beta": 108.46}, "sites": [["Ta", "2a", 0, 0, 0], ["Ta", "4i", 0.1117, 0, 0.6784], ["Nb", "4i", 0.2192, 0, 0.3257], ["Nb", "4i", 0.4431, 0, 0.6651], ["Mo", "4i", 0.3309, 0, 0.9986]], "relaxed_in": "r²SCAN", "starting_structure": "a calculated one from the Alexandria database"}, "ground_state": {"method": "r²SCAN", "program": "dft", "energy_above_hull_meV_per_atom": 38, "magnetic_order": "none"}, "notes_on_the_results": {"notes": ["By Löwdin's projections, Nb1's d orbitals hold 4.36 electrons, and dxy + dx²−y² − (dxz + dyz)/2 − dz² is +0.05, with z along the axis of Vzz; Nb2's d orbitals hold 4.44 electrons, and dxy + dx²−y² − (dxz + dyz)/2 − dz² is −0.04, with z along the axis of Vzz. These counts move charge from anions to cations, so they compare only between sites with like neighbours, and to about 0.03 electron. A positive imbalance makes Vzz more positive, but uneven p orbitals, which aren't counted, often outweigh it.", "At Ta1, Ta2 and Mo, a coarser mesh of k-points may change the gradient by up to a quarter, or by 0.04 × 10²¹ V/m² where it is small."]}, "run_times": {"this_property": ["r²SCAN single point with electric field gradients, 2 runs (9 atoms): 21 s (1,323 k-points) and 52 s (2,673 k-points) on 16 vCPUs.", "r²SCAN single point (9 atoms, 525 k-points): 12 s on 16 vCPUs (AMD EPYC).", "Together these used 23 vCPU-minutes."]}}